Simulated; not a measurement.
{"what": "The passage of one Mg atom through monolayer 1T-SnS₂ with two S vacancies, one in each face and as close as they can be.", "series": ["Metals through monolayer 1T-SnS₂ with two S vacancies, one in each face and as close as they can be (the metal changes)", "Mg through openings in monolayer 1T-SnS₂ (the opening changes)", "Mg through sheets with two chalcogen vacancies, one in each face and as close as they can be (the sheet changes)"], "method": "Plane-wave PAW DFT in our DFT code, with a smooth cutoff about 330 eV, Gaussian smearing of 0.01 eV, a dipole correction and a search for lower electronic states at each minimum and top. Structures, and every value that names no other method, are from r²SCAN+rVV10 on Γ alone, at its own lattice constant. The values of HSE06+rVV10, rev-vdW-DF2, RPBE are single points at those structures, and not their own minima or saddles. HSE06's rVV10 has our DFT code's own fitted damping. RPBE has no dispersion. Each value under energies includes the change that r²SCAN+rVV10 gave on a Γ-centred 3×3 k-mesh. The periodic cell is neutral, with one guest, and the sheet free-standing, with no substrate, metal film or field. Energies are static, with no zero-point or thermal terms, and with collinear spin and no spin–orbit coupling.", "search": "The learned potential PET-MAD-S 1.6 proposed the structures: it dropped the atom on up to ten spots of each face (or of one, where they're alike) and put it at 16 random places in the sheet, all within 3.4 Å of the defect's middle, and relaxed 13 ways through, of which 2 had their minima relaxed in DFT. The minima and tops given here were then relaxed in r²SCAN+rVV10, with every atom free and the cell fixed, the tops by a climbing elastic band. The atom was also dropped into the widest channel, and straight over the potential's best landing, in r²SCAN+rVV10 itself. The path is the lowest over all those hops, which may be joined through copies by symmetry. Hops that looked far lower than the highest weren't climbed. No path was tried on which the atom stays behind in place of one of the sheet's, so a lower route may exist. The landings and the path were chosen on the coarser k-mesh. In choosing the deepest minimum, two more within 0.15 eV of the lowest were also compared on the finer one.", "lab_check": "The barriers are unchecked, as we found no measured one for a metal's passage through a known opening. Against related measurements, mostly on supported sheets or bulk crystals, r²SCAN+rVV10 missed two of our marks. Taking a top under the free atom's energy plus 0.3 eV as passable, it gave 4 of 5 reported outcomes (3 of them inferred with DFT's help), but not the only one that was blocked, Au at bilayer silica. For K on graphene it gave a binding 46% (0.46 eV) stronger, and a height just over 7% lower, than those on graphite, against marks of 25% and 7%. It met our marks on 6 bond lengths in graphene's holes (1.2% off on average; 4 are EXAFS fits of N-doped carbon powders) and on adatoms' sites and magnetism (5 of 6 right, but not Co's site).", "known_errors": "The search can miss a lower path or minimum. A second one, with other random starts and twice the effort, moved 5 of 58 random cases' barriers by over 0.1 eV: one down by 0.4 eV (53%), and four up by 8 to 14%. Another learned potential led DFT to a barrier over 0.1 eV lower in 2 of 27 (by 4 to 5%), and to such a deeper minimum in 1 of 28 (by 7% of its binding). Cells about twice as large moved 10 barriers by 0.05 eV on average (1.5% of their mean, but 45% of the smallest), and their binding energies by up to 7%, though the cases that depend most on the k-mesh weren't among them. In 4 cases VASP, on the same structures, differed by up to 0.02 eV in the barrier (at most 8%) and up to 0.13 eV in the binding energy (29% of that one).", "definitions": "A minimum counts if the guest has pulled none of the sheet's atoms from its place and lies within 4.2 Å of the defect's axis, or else only where no other was found. A landing is the lowest such one that an atom dropped from that side relaxed into, which can lie within the sheet, or at which the proposed paths stopped at over 2.0 Å from the middle on that side, if the way from there has the same top. A barrier is the path's top over that landing, so it leaves out the energy to get away again afterwards. The binding energy is the free atom's and the empty sheet's, less that of the deepest minimum that counts, which needn't lie on the path. A height is over the sheet's middle plane, as that lies about the atom. The solid metal is hcp Mg. An atom is out of its place if it has lost over half of its bonds or, except at a landing, if the guest has taken its site. Such exchanges weren't searched for, and can lie much deeper.", "doubts": ["Some of these results are doubtful; see the notes after them."], "empty_sheet": {"cell": "Sn16S30", "unstrained_lattice_constant_A": 3.655, "faces_are_alike": true, "widest_straight_channel_radius_to_the_nuclei_A": 2.09, "cell_moment_muB": {"r²SCAN+rVV10": 0.0, "HSE06+rVV10": 0.0, "rev-vdW-DF2": 0.0, "RPBE": 0.0}, "highest_filled_and_lowest_empty_level_from_the_upper_vacuum_eV": {"r²SCAN+rVV10": [-6.17, -5.03], "HSE06+rVV10": [-6.42, -4.85]}, "about": "This is the lowest form that was found from starts near the plain cut. One whose atoms have hopped to other sites could be lower.", "largest_move_as_the_opening_relaxed_A": 0.64}, "free_atom_moment_muB": {"r²SCAN+rVV10": 0.0, "HSE06+rVV10": 0.0, "rev-vdW-DF2": 0.0, "RPBE": 0.0}, "outcome": "A trap lies on the path, out of which the atom has to climb about 2.6 eV in r²SCAN+rVV10, more than the barrier from above.", "energies": {"barrier_from_above_eV": {"r²SCAN+rVV10": 1.41, "HSE06+rVV10": 1.54, "rev-vdW-DF2": 1.09, "RPBE": 1.04}, "binding_energy_eV": {"r²SCAN+rVV10": 2.48, "HSE06+rVV10": 2.38, "rev-vdW-DF2": 2.12, "RPBE": 1.76}, "top_over_the_free_atom_eV": {"r²SCAN+rVV10": -1.07, "HSE06+rVV10": -0.84, "rev-vdW-DF2": -1.03, "RPBE": -0.72}, "deepest_minimum_over_the_solid_metal_eV": {"r²SCAN+rVV10": -0.67}, "top_over_the_solid_metal_eV": {"r²SCAN+rVV10": 0.74}, "deepest_minimum_over_an_adatom_on_the_perfect_sheet_eV": {"r²SCAN+rVV10": -0.14, "HSE06+rVV10": -0.21, "rev-vdW-DF2": 0.02, "RPBE": -0.02}, "top_over_an_adatom_on_the_perfect_sheet_eV": {"r²SCAN+rVV10": 1.27, "HSE06+rVV10": 1.32, "rev-vdW-DF2": 1.11, "RPBE": 1.02}}, "landing_from_above": {"nearest_neighbours_A": {"S": [2.35, 2.36], "Sn": [2.72]}, "guest_hirshfeld_moment_muB": 0.0, "guest_bader_charge_e": 1.62, "sheet_bonds_opened": ["S–Sn from 2.63 to 3.63 Å", "S–Sn from 2.54 to 3.57 Å"], "largest_move_of_a_sheet_atom_A": 0.71, "cell_moment_muB": {"r²SCAN+rVV10": 0.0, "HSE06+rVV10": 0.0, "rev-vdW-DF2": 0.0, "RPBE": 0.0}, "highest_filled_and_lowest_empty_level_from_the_upper_vacuum_eV": {"r²SCAN+rVV10": [-5.74, -4.65], "HSE06+rVV10": [-5.99, -4.49]}}, "top_of_the_path": {"height_A": -2.05, "nearest_neighbours_A": {"S": [2.45, 2.45], "Sn": [2.94]}, "guest_hirshfeld_moment_muB": 0.0, "guest_bader_charge_e": 1.61, "sheet_bonds_opened": ["S–Sn from 2.63 to 3.54 Å"], "largest_move_of_a_sheet_atom_A": 0.78, "cell_moment_muB": {"r²SCAN+rVV10": 0.0, "HSE06+rVV10": 0.0, "rev-vdW-DF2": 0.0, "RPBE": 0.0}, "highest_filled_and_lowest_empty_level_from_the_upper_vacuum_eV": {"r²SCAN+rVV10": [-5.43, -4.88], "HSE06+rVV10": [-5.52, -4.7]}, "energy_of_bending_the_sheet_alone_eV": 1.66}, "lower_minimum_with_an_atom_of_the_sheet_out_of_its_place": {"under_the_deepest_that_counts_eV": 1.47, "height_A": 0.04, "from_the_axis_A": 3.37, "nearest_neighbours_A": {"S": [2.47, 2.51, 2.55, 2.61, 2.66]}, "sheet_bonds_opened": ["S–Sn from 2.63 to 4.94 Å", "S–Sn from 2.54 to 5.03 Å"]}, "path": {"about": "From above to below, in r²SCAN+rVV10, without the finer mesh. Energies count from the landing from above, and the images' include the smearing's entropy.", "steps": [{"minimum_eV": 0.0, "nearest_neighbours_A": {"S": [2.35, 2.36], "Sn": [2.72]}}, {"hop": "climbed", "top_eV": 0.93, "images_height_A": [2.22, 2.3, 1.6, 0.92, 0.5, 1.02, 1.44], "images_eV": [0.0, 0.25, 0.93, -0.23, -1.2, 0.09, 0.51], "images_cell_moment_muB": [0, 0, 0, 0, 0, 0, 0], "its_dips_relaxed": [{"minimum_eV": -1.47, "height_A": 0.04, "nearest_neighbours_A": {"S": [2.47, 2.51, 2.55, 2.61, 2.66]}}]}, {"minimum_eV": 0.51, "height_A": 1.44, "nearest_neighbours_A": {"S": [2.38, 2.43, 2.55]}}, {"hop": "climbed", "top_eV": 1.07, "images_height_A": [1.44, 1.02, 1.07, 0.94, 0.56, -0.3, -1.13, -1.74, -1.89], "images_eV": [0.51, 0.6, 0.3, 0.31, 0.58, 1.07, 0.68, 0.25, 0.09], "images_cell_moment_muB": [0, 0, 0, 0, 0, 0, 0, 0, 0], "its_dips_relaxed": [{"minimum_eV": 0.27, "height_A": 1.08, "nearest_neighbours_A": {"S": [2.43, 2.5, 2.51], "Sn": [2.92]}}]}, {"minimum_eV": 0.09, "height_A": -1.89, "nearest_neighbours_A": {"S": [2.44, 2.5], "Sn": [2.87, 2.96]}}, {"hop": "climbed", "top_eV": 1.16, "images_height_A": [-1.89, -2.22, -2.2, -2.09, -2.05, -1.41, -1.21, -1.06, -1.44], "images_eV": [0.09, 0.61, 0.73, 0.88, 1.16, 0.84, 0.73, 0.62, 0.51], "images_cell_moment_muB": [0, 0, 0, 0, 0, 0, 0, 0, 0]}, {"minimum_eV": 0.51, "height_A": -1.44, "nearest_neighbours_A": {"S": [2.38, 2.43, 2.55]}}, {"hop": "a copy of another by symmetry", "top_eV": 0.93, "images_height_A": [-1.44, -1.02, -0.5, -0.92, -1.6, -2.3, -2.22], "images_eV": [0.51, 0.09, -1.2, -0.23, 0.93, 0.25, 0.0], "images_cell_moment_muB": [0, 0, 0, 0, 0, 0, 0], "its_dips_relaxed": [{"minimum_eV": -1.47, "height_A": -0.04, "nearest_neighbours_A": {"S": [2.47, 2.51, 2.55, 2.61, 2.66]}}]}, {"minimum_eV": 0.0, "nearest_neighbours_A": {"S": [2.35, 2.36], "Sn": [2.72]}}], "crosses_this_far_from_the_axis_A": 1.1, "higher_paths_tops_eV": [1.41]}, "structures": {"about": "Cartesian positions in Å, from r²SCAN+rVV10, of the guest and of 24 of the sheet's atoms about its way.", "cell": [[14.62, 0.0, 0.0], [-7.31, 12.662, 0.0], [0.0, 0.0, 17.0]], "empty": ["Sn -0.93 1.43 -0.62", "S -0.83 3.43 1.08", "S -2.94 2.68 -1.66", "Sn 2.73 -4.71 0.12", "Sn 0.93 -1.43 0.62", "S 2.94 -2.68 1.66", "S 0.83 -3.43 -1.08", "Sn 2.96 1.70 -0.58", "S 4.48 0.63 1.28", "S 2.75 -0.53 -1.54", "Sn 0.91 4.70 -0.26", "S 2.71 3.53 1.17", "S 1.10 2.77 -1.89", "Sn 4.54 -1.55 -0.04", "S -2.81 -5.91 1.54", "S -4.83 -2.78 1.72", "Sn -4.54 1.55 0.04", "S -2.75 0.53 1.54", "S -4.48 -0.63 -1.28", "Sn -0.91 -4.70 0.26", "S 0.95 -5.84 1.61", "Sn -2.96 -1.70 0.58", "S -1.10 -2.77 1.89", "S -2.71 -3.53 -1.17"], "landing_from_above": ["Mg 2.94 1.74 1.84", "Sn -0.95 1.49 -0.75", "S -0.82 3.41 1.04", "S -2.99 2.71 -1.71", "Sn 2.74 -4.75 0.04", "Sn 0.93 -1.50 0.25", "S 2.84 -2.67 1.53", "S 0.84 -3.60 -1.27", "Sn 2.52 1.49 -0.84", "S 4.82 0.33 1.72", "S 2.92 -0.71 -1.81", "Sn 0.91 4.74 -0.22", "S 2.67 4.07 1.63", "S 1.03 3.00 -2.10", "Sn 4.54 -1.58 -0.04", "S -2.74 -5.80 1.59", "S -4.77 -2.74 1.73", "Sn -4.55 1.56 0.02", "S -2.64 0.55 1.42", "S -4.50 -0.62 -1.29", "Sn -0.90 -4.71 0.21", "S 0.97 -5.82 1.57", "Sn -2.93 -1.69 0.52", "S -1.01 -2.69 1.77", "S -2.72 -3.54 -1.21"], "top_of_the_path": ["Mg -1.24 -1.41 -1.51", "Sn -0.89 1.44 -0.85", "S -0.84 3.26 0.94", "S -2.86 2.60 -1.83", "Sn 2.79 -4.74 0.08", "Sn 1.02 -1.26 0.98", "S 2.99 -2.58 1.74", "S 0.55 -2.99 -0.96", "Sn 3.01 1.72 -0.56", "S 4.53 0.65 1.26", "S 2.59 -0.52 -1.38", "Sn 0.91 4.68 -0.31", "S 2.70 3.54 1.13", "S 1.07 2.70 -1.95", "Sn 4.55 -1.56 -0.02", "S -2.77 -5.94 1.57", "S -5.02 -2.75 1.93", "Sn -4.57 1.49 -0.16", "S -2.67 0.47 1.40", "S -4.58 -0.59 -1.49", "Sn -0.89 -4.68 0.37", "S 0.89 -5.93 1.58", "Sn -2.89 -1.89 1.34", "S -0.95 -2.92 2.33", "S -2.73 -3.21 -0.81"]}, "notes_on_the_results": {"doubts": ["The finer k-mesh moved r²SCAN+rVV10's barrier from 1.16 to 1.41 eV, so it probably depends on the cell's size too."]}, "run_times": ["relaxation with r²SCAN+rVV10 in our DFT code (3 atoms): 7 s on 8 vCPUs (AMD EPYC).", "starting structures, relaxed by the learned potential PET-MAD-S 1.6 (46 atoms): 40 s on 4 vCPUs (AMD EPYC).", "r²SCAN+rVV10 relaxations in our DFT code, with searches for lower electronic states, 30 runs (46 to 47 atoms): 23 to 242 s each on 16 vCPUs (AMD EPYC, AMD EPYC 9755, Intel Xeon).", "a search for resting places and paths, by the learned potential PET-MAD-S 1.6 (47 atoms): 402 s on 8 vCPUs (AMD EPYC).", "r²SCAN+rVV10 climbing elastic band in our DFT code, with a search for lower electronic states at its top, 5 runs (47 atoms): 145 to 901 s each on 16 vCPUs (AMD EPYC, Intel Xeon).", "single points in our DFT code, with searches for lower electronic states, by r²SCAN+rVV10, rev-vdW-DF2, RPBE, 6 runs (1 to 47 atoms): 33 to 185 s each on 16 vCPUs (AMD EPYC, AMD EPYC 9755).", "HSE06+rVV10 single point in our DFT code, started from r²SCAN+rVV10's, with searches for lower electronic states, 2 runs (47 atoms): 18 to 34 s each on one H100.", "single points in our DFT code, with searches for lower electronic states, by r²SCAN+rVV10 (46 atoms): 28 s on 16 vCPUs (AMD EPYC).", "HSE06+rVV10 single point in our DFT code, started from r²SCAN+rVV10's, with searches for lower electronic states, 2 runs (1 to 46 atoms): 12 to 21 s each on one H200.", "r²SCAN+rVV10 relaxation of the solid metal in our DFT code (2 atoms): 10 s on 8 vCPUs (Intel Xeon)."]}